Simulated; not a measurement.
{"formula": "CsCdCo2Cl8", "space_group": "P-1", "property": "relaxed structure and formation energy", "method": {"name": "r²SCAN+U+rVV10 (U = 2.3 eV on Co)", "program": "dft", "known_error": "On oxides and halides with a U in our tests, it missed measured formation enthalpies by 0.03 eV per atom and volumes by 2% on average. Its competing phases and elements may have used any of our builds. Put on one zero, their energies agreed within 0.13 meV per atom in nine of ten, but about one magnetic run in fifty ended in another state."}, "notes": ["A learned potential took the relaxation's first steps, and DFT finished it. No distortion of lower symmetry was looked for, except any that an order of spins or orbitals brings, so the crystal may be unstable against one.", "The hull is built from a list of measured and predicted phases of these elements, in the same method. Most of those were relaxed by a learned potential and then loosely by DFT, which in a few left the potential's cell as it was.", "The energies of the metals with a U, and of O₂, F₂ and Cl₂, each have a shift that is fitted to measured formation enthalpies.", "A label such as Cl1 counts that element's sites, in the structure's order.", "The formation energy is relative to bcc Cs, hcp Cd, Co's fitted energy and Cl₂'s fitted energy.", "Our list of phases has no other structure of this formula, so none was compared.", "Its gap is called direct or indirect in the zone of the magnetic cell, which is twice as large as the crystal's primitive cell and folds its bands.", "In our tests on five chlorides and bromides, the gap in r²SCAN with a U was up to 1.5 eV too narrow.", "r²SCAN+U+rVV10 can choose the wrong magnetic order, or give one to a crystal that really has none."], "caution": "Some of these results are doubtful; see the notes after them.", "values": {"formation_energy_eV_per_atom": -1.205, "energy_above_hull_meV_per_atom": 78, "band_gap_eV": 0.08, "gap_is_direct": false, "least_direct_gap_eV": 0.12, "density_g_per_cm3": 3.43, "volume_Å3_per_atom": 26.13, "magnetic_order": "antiferromagnetic", "kind_of_order_is_decided_in_this_method": false, "net_moment_μB_per_formula_unit": 0.0, "dimensions_of_bonding": 3, "is_polar": false, "nearest_neighbours_Å": {"Co–Cl": 2.21, "Cd–Cl": 2.61, "Cs–Cl": 3.6}, "neighbours": {"Cs": "12 Cl at 3.60 to 3.77 Å [CsCl₁₂ cuboctahedron]", "Cd": "6 Cl (2 at 2.61 and 4 at 2.63 Å) [CdCl₆ octahedron]", "Co": "4 Cl (1 at 2.21, 1 at 2.24 and 2 at 2.25 Å) [CoCl₄ tetrahedron]", "Cl1, Cl2 and Cl4": "1 Co at 2.24 to 2.25 Å, 1 Cd at 2.61 to 2.63 Å (Co–Cl–Cd 121 to 123°) and 1 Cs at 3.61 to 3.66 Å", "Cl3": "1 Co at 2.21 Å and 3 Cs (1 at 3.60, 1 at 3.63 and 1 at 3.77 Å)"}, "lowest_mixture_of_other_formulas": [{"formula": "CoCl2", "space_group": "R-3m", "share_of_atoms": 0.5, "formation_energy_eV_per_atom": -1.06, "structure_is_from": "the Materials Project"}, {"formula": "CsCdCl3", "space_group": "P6_3/mmc", "share_of_atoms": 0.278, "formation_energy_eV_per_atom": -1.796, "structure_is_from": "the Materials Project"}, {"formula": "CsCl4", "space_group": "P2_1/c", "share_of_atoms": 0.139, "formation_energy_eV_per_atom": -1.016, "structure_is_by_analogy": true}, {"formula": "CdCl2", "space_group": "R-3m", "share_of_atoms": 0.083, "formation_energy_eV_per_atom": -1.354, "structure_is_from": "the Materials Project"}], "energy_above_that_mixture_meV_per_atom": 78}, "structure": {"cell": {"a": 6.335, "b": 6.343, "c": 9.671, "alpha": 71.46, "beta": 71.5, "gamma": 60.17}, "sites": [["Cs", "1a", 0, 0, 0], ["Cd", "1h", 0.5, 0.5, 0.5], ["Co", "2i", 0.2421, 0.25, 0.257], ["Cl", "2i", 0.1144, 0.4344, 0.6664], ["Cl", "2i", 0.2135, 0.8912, 0.3317], ["Cl", "2i", 0.3108, 0.3418, 0.012], ["Cl", "2i", 0.4361, 0.7866, 0.6699]], "relaxed_in": "r²SCAN+U+rVV10 (U = 2.3 eV on Co)", "before_relaxation": {"source": "a calculated one from the Alexandria database", "space_group": "R-3", "cell": {"a": 6.488, "c": 29.103}, "sites": [["Cs", "3a", 0, 0, 0], ["Cd", "3b", 0, 0, 0.5], ["Co", "6c", 0, 0, 0.2436], ["Cl", "6c", 0, 0, 0.3186], ["Cl", "18f", 0.002, 0.3288, 0.2207]]}}, "notes_on_the_results": {"notes": ["The lowest orders that were compared lie within 1 meV per magnetic atom of each other, so in this method the crystal would order only below about 10 K, if at all, unless other pairs of spins couple more strongly.", "The crystal's relaxation began in space group R-3 with 12 atoms in the primitive cell, and didn't keep that symmetry.", "Through its 6 Cl, Cd shares corners with 6 Co. Through its 4 Cl, Co shares corners with 3 Cd. That count leaves out Cs.", "The magnetic order is undecided, since the lowest states are too close to rank with confidence.", "Occupations of the d shells' natural orbitals, out of 1 for each spin, with U = 2.3 eV on Co: Co, majority 1.00 × 5 and minority 0.99, 0.78, 0.17, 0.15, 0.14.", "The electrons with a U may settle in several states, and this is the lowest that a search found in this cell."]}, "run_times": {"relaxation_and_ground_state": ["The learned potential PET-OMat, first guess at the structure, which DFT may not use (12 atoms): 9 s on 4 vCPUs (AMD EPYC).", "r²SCAN+U+rVV10 single point, 2 runs (12 atoms, 32 k-points, spin-polarised): 86 s to 16 min each on 4 vCPUs (Intel Xeon).", "r²SCAN+U+rVV10 search for the lowest filling of the orbitals, 2 runs (12 atoms, spin-polarised, light settings): 7.8 min (12 k-points) and 9.8 min (16 k-points) on 4 vCPUs (Intel Xeon).", "r²SCAN+U+rVV10 search for the lowest filling of the orbitals (24 atoms, 6 k-points, spin-polarised, light settings): 25 s on 16 vCPUs (Intel Xeon).", "r²SCAN+U+rVV10 single point, 2 runs (12 atoms, 32 k-points, spin-polarised): 31 s to 2.3 min each on 4 vCPUs (Intel Xeon).", "r²SCAN+U+rVV10 single point, 37 runs: from 6 s (12 atoms, 32 k-points, spin-polarised) to 2.6 min (24 atoms, 160 k-points, spin-polarised) on 16 vCPUs, summing to 16 min.", "r²SCAN+U+rVV10 relaxation, 5 runs (12 atoms, spin-polarised): from 29 s to 82 s (both of those: 320 k-points, 2 steps) on 16 vCPUs, summing to 5.0 min.", "r²SCAN+U+rVV10 single point with band energies, 2 runs (24 atoms, 160 k-points, spin-polarised): 64 s (bands at 244 k-points) and 1.9 min (bands at 34 k-points) on 16 vCPUs.", "Together these used 9.2 vCPU-hours."]}}